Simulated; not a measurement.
{"formula": "CaMg2Bi2", "space_group": "P-3m1", "property": "quasiparticle band gap", "method": {"name": "G₀W₀ from r²SCAN, without phonons or spin–orbit coupling, but for the values that name the coupling", "program": "dft", "known_error": "In our tests on nine simple compounds of Tl, Pb or Bi, G₀W₀ from r²SCAN was 0.3 eV too wide on average with spin–orbit coupling."}, "notes": ["For the gap with spin–orbit coupling, each band edge is moved as the coupling moves it in r²SCAN.", "The DFT code gives the quasiparticle levels, and our own scripts extrapolate them in plane waves and k-points and interpolate them onto a denser mesh of k-points.", "The remaining notes are on the crystal's structure and ground state.", "The ground state's two gaps alone don't show whether spin–orbit coupling has inverted the bands."], "structure": {"cell": {"a": 4.735, "c": 7.652}, "sites": [["Ca", "1a", 0, 0, 0], ["Mg", "2d", "1/3", "2/3", 0.3715], ["Bi", "2d", "1/3", "2/3", 0.7591]], "relaxed_in": "r²SCAN+rVV10", "starting_structure": "a measured one from the Crystallography Open Database"}, "values": {"band_gap_eV": 1.48, "gap_type": "direct", "valence_top_at": "Γ", "conduction_bottom_at": "Γ", "least_direct_gap_eV": 1.48, "numerical_error_eV": 0.07, "quasiparticle_weight_at_valence_top": 0.78, "quasiparticle_weight_at_conduction_bottom": 0.79, "gap_between_the_same_states_in_r²SCAN_eV": 1.18, "gap_between_the_same_states_with_bare_exchange_eV": 5.3, "band_gap_with_spin_orbit_eV": 0.94, "least_direct_gap_with_spin_orbit_eV": 0.94}, "ground_state": {"method": "r²SCAN+rVV10", "program": "dft", "energy_above_hull_meV_per_atom": 0, "band_gap_eV": 1.05, "band_gap_with_spin_orbit_eV": 0.47, "magnetic_order": "none"}, "notes_on_the_results": {"notes": ["G₀W₀ starts from r²SCAN without rVV10, whose gap on this structure is 1.08 eV.", "In r²SCAN+rVV10 the conduction-band bottom lies elsewhere, at M. G₀W₀ puts the band there 0.17 eV above its own bottom.", "On 100 k-points, with the screening and the empty bands cut off at 100 eV, G₀W₀'s gap is an unconverged 1.43 eV. Extrapolating the mesh, from 64 and 100 points, changes that by +0.05 eV. Extrapolating the basis, by runs with harder PAW files and cutoffs of up to 260 eV on a coarser mesh, and by a remainder that is fitted to higher cutoffs in small cells, changes it by 0.00 eV. The numerical error is about ±0.07 eV, mostly from the basis."]}, "run_times": {"this_property": ["G₀W₀@r²SCAN quasiparticle energies with their ground state, 5 runs (5 atoms): from 6 s (4 k-points, 367 bands, 100 eV screening cutoff) to 28 s (4×4×4 k-mesh, 367 bands, 100 eV screening cutoff) on 4 vCPUs (Intel Xeon), summing to 81 s.", "G₀W₀@r²SCAN quasiparticle energies with their ground state (5 atoms, 100 k-points, 367 bands, 100 eV screening cutoff): 48 s on 16 vCPUs (Intel Xeon).", "r²SCAN+rVV10 single point with band energies (5 atoms, 75 k-points, bands at 15 k-points): 6 s on 4 vCPUs (Intel Xeon).", "r²SCAN single point, 2 runs (5 atoms): 6 s (75 k-points) and 9 s (288 k-points) on 4 vCPUs (Intel Xeon).", "r²SCAN single point with band energies, 2 runs (5 atoms, 75 k-points): 6 s (bands at 25 k-points) and 10 s (bands at 68 k-points) on 4 vCPUs (Intel Xeon).", "r²SCAN+SOC single point with band energies (5 atoms, 75 k-points, with a search for the band edges over many further k-points): 5 s on 16 vCPUs (AMD EPYC).", "Together these used 22 vCPU-minutes."]}}